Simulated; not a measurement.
{"step": "Ta(HCl)(NH)* → Ta(NH)* + HCl*", "face": "ε-TaN(10-11)", "about": "Part of a network of reactions for the thermal atomic layer deposition of TaN on itself. The slab was cut from the crystal at rev-vdW-DF2's lattice (a = 5.210, c = 2.913 Å), and is 9.2 Å thick, with its lowest 58% of atoms held and N outermost. In rev-vdW-DF2 it had the lowest surface energy of 12 endings with the film's own formula, of 4 low-index faces that aren't polar, each in its smallest cell. In rev-vdW-DF2's tests of this slab with Cl, CO and an adatom, a finer k-mesh than the energies' moved an energy of adsorption by up to 0.02 eV (0.7%), a wider cell (where the site was the same) by 0.006 eV (0.3%), and more held layers by 0.03 eV (1.1%), where the percentages are of those energies' mean size. Vibrations are taken on a rigid slab, so by the reduced mass the stretch of a bond to one of its N, other than H's, can be a quarter or more too low. The film is taken to be this form of the crystal, though it may grow in another, or be amorphous.", "method": "Plane-wave PAW DFT in our DFT code. rev-vdW-DF2 made the structures and vibrations, from starts that learned potentials proposed, and r²SCAN+rVV10, optB88-vdW and RPBE are single points on those structures. optB88-vdW is close kin to rev-vdW-DF2, so their agreement shows little, and RPBE has no dispersion, so it binds large fragments too weakly. A star marks what is adsorbed. Each fragment is alone in its cell on a clean face, where a film that grows is crowded and rough. Energies are electronic, with no zero-point energy unless they say so. The slab is Ta48N48, with its lowest 56 atoms held, in a cell of 1.12 nm² by 27.5 Å, with a dipole correction. Its k-mesh is 2×2 shifted for structures and 3×3 shifted for energies, which are extrapolated from a Gaussian smearing of 0.2 eV. Each energy had a search for lower electronic states. rev-vdW-DF2's also tested for a magnet, and the other methods have spin only where it found one. Wavenumbers are with the slab held still, so by the reduced mass the stretch of a bond to one of its atoms is too low, by up to about half where that atom is much the lighter. Reactants and products are each at their lowest found, and apart, from runs that aren't among those timed here. Atoms count as bonded within 1.22 times the sum of their covalent radii plus 0.1 Å, and hollows of different stacking aren't told apart.", "search": "The learned potential PET-MAD began 36 scans and 80 guesses with the bonds half made, and refined the lowest. Another learned potential climbed from 32 copies of the lowest tops. DFT tried 4 of the lowest paths, and a lower one may exist. Moves between sites and conformers are taken to be faster than the step. One calculator jumped between all these structures, which is the likely cause of any warning on its trajectory's energy.", "known_errors": ["Against 15 barriers of small molecules on Ru, Rh, Ir and NiAl, derived from measurements (three are those of functionals that match molecular beams, one of them RPBE), the mean absolute error was 0.41 eV (46% of the mean size) in rev-vdW-DF2, 0.50 (55%) in r²SCAN+rVV10, 0.35 (39%) in optB88-vdW and 0.16 (18%) in RPBE. On average rev-vdW-DF2 put the 7 from the gas 0.56 eV (77%) too low, the 5 splittings on the surface 0.29 eV (31%) too low and the 3 recombinations 0.28 eV (22%) too high. In rev-vdW-DF2, 29 differences between them of over 0.2 eV (0.87 on average) were 58% off, and 86% had the right sign. So rev-vdW-DF2 missed our pass mark (0.2 eV and 25%, with differences under 50% off and 85% right in sign). RPBE met it. Trends between faces are barely tested. No measured case had a halogen, a precursor or a large ligand, or was on Mo or a silicide.", "In all 26 whole reactions that were checked against tabulated enthalpies (of metal halides, carbonyls and RuO₄), all four methods put the way from the gaseous precursor to the film too far uphill, by a mean 1.6 to 1.9 eV a molecule (47% to 57% of the mean size). Their spread doesn't show this error, and how it's shared among the steps is unknown.", "A random 162 steps were searched again on PET-MAD alone, about three times as hard and from another seed. In rev-vdW-DF2 its top was over 0.1 eV lower (about 14% of a typical barrier) in 24, and that much higher in 11. Only 10 of the lower ones were converged saddles that lead to the products, and those were at most 0.5 eV lower.", "As a test of the program alone, VASP made r²SCAN+rVV10 single points on the same structures for 1099 steps of smaller fragments without spin. Its barriers differed from our DFT code's by a mean 0.004 eV (0.6% of their mean size), and by at most 0.03."], "outcome": "The top is a saddle that was converged on DFT's forces, with a negative curvature along its mode. DFT relaxations from its two sides gave the structures before and after it. Those could stop at 0.05 eV/Å, so either may be a shelf and no true minimum.", "top_above_the_reactants_eV": {"r²SCAN+rVV10": 0.63, "optB88-vdW": 0.56, "RPBE": 0.44}, "rates": {"about": "By transition-state theory, at kT/h over the highest in free energy of the top and the two sides, with no tunnelling, diffusion or count of equivalent paths. Where two fragments meet, a constant is per site, and is to be multiplied by both coverages. The adsorbate's atoms vibrate harmonically on a rigid slab, with imaginary modes and those under 50 cm⁻¹ raised to that, which understates the entropy of what is loosely bound.", "°C": [200, 300, 400], "forward": {"rev-vdW-DF2_zero_point_change_to_the_top_eV": 0.01, "rev-vdW-DF2_prefactor_over_the_top_at_300_°C_per_s": "8.8e+12", "log10_rate_constant_per_s": {"rev-vdW-DF2": [6.5, 7.6, 8.5], "r²SCAN+rVV10": [6.1, 7.3, 8.2], "optB88-vdW": [6.8, 7.9, 8.7], "RPBE": [8.1, 9.0, 9.6], "range": [2.0, 1.7, 1.4], "range_without_RPBE": [0.7, 0.6, 0.5]}}}, "in_rev-vdW-DF2": {"apart": {"Ta(HCl)(NH)*": "Ta to 2 N and 4 Ta; N to 1 Ta", "Ta(NH)*": "Ta to 1 N and 4 Ta; N to 2 Ta"}, "along_the_path": {"before": {"eV_against_the_top_on_the_structures_mesh": -0.35, "parting_Ta1–Cl2_Å": 2.68, "bonded": "Ta to 2 N and 4 Ta; N to 1 Ta"}, "top": {"eV_against_the_top_on_the_structures_mesh": 0.0, "parting_Ta1–Cl2_Å": 3.48, "bonded": "Ta to 2 N and 4 Ta; N to 1 Ta"}, "after": {"eV_against_the_top_on_the_structures_mesh": -2.4, "parting_Ta1–Cl2_Å": 5.52, "bonded": "Ta to 2 N and 4 Ta; Cl to 2 Ta; H to 1 N; N to 1 Ta"}}, "at_the_top": {"bonds_to_the_slab_Å": {"Ta1–N(s)": [1.98, 2.11], "Ta1–Ta(s)": [2.76, 2.91, 3.08, 3.22], "N4–Ta(s)": [2.28]}, "own_bonds_Å": {"Cl2–H3": 1.3, "Ta1–N4": 1.92, "N4–H5": 1.02}, "bader_charge_e": 0.38, "bader_charges_e": {"Ta1": 1.39, "Cl2": -0.3, "H3": 0.27, "N4": -1.35, "H5": 0.38}, "work_function_eV": {"clean": 4.28, "with_it": 3.48}, "d_band_centre_of_the_bonded_atoms_when_clean_eV": 0.95, "largest_move_of_a_slab_atom_Å": 0.2, "wavenumbers_cm-1": "61i 24 73 82 100 139 178 183 257 348 543 680 717 2765 3464", "structure_Å": "Ta1 0.00 0.00 0.92; Cl2 -2.42 -1.65 2.79; H3 -3.10 -1.54 3.89; N4 0.56 1.76 1.42; H5 0.66 2.55 2.05; Ta(s) -1.66 0.00 -1.29; Ta(s) 0.33 2.60 -0.69; Ta(s) 0.35 -2.67 -0.86; N(s) 0.43 0.54 -0.94; Ta(s) 2.54 -0.10 -0.50; N(s) -1.15 -1.59 0.14"}}, "notes": ["HCl* has no energy, as it relaxed to Cl* + H*.", "Past the top further bonds part, to give Ta(NH)* + Cl* + H*, so the path doesn't end at the equation's products, and any backward rate follows only from detailed balance."], "run_times": ["a search for a fragment's poses with the learned potential PET-MAD (101 atoms): 1,310 s on 16 vCPUs (Intel Xeon).", "a search for a step's saddles with the learned potential PET-MAD (101 atoms): 3,003 s on 16 vCPUs (Intel Xeon).", "rev-vdW-DF2 search for a saddle and its ends in our DFT code, with the learned potential PET-MAD choosing the steps, 2 runs (101 atoms): 2,920 to 14,892 s each on 16 vCPUs (Intel Xeon).", "rev-vdW-DF2 relaxation of a slab in our DFT code (96 atoms): 72 s on 16 vCPUs (AMD EPYC).", "rev-vdW-DF2 single point on a slab in our DFT code, with a search for lower electronic states, 3 runs (96 to 101 atoms): 88 to 738 s each on 16 vCPUs (AMD EPYC, Intel Xeon).", "r²SCAN+rVV10 single point on a slab in our DFT code, with a search for lower electronic states, 2 runs (96 to 101 atoms): 280 to 378 s each on 16 vCPUs (AMD EPYC, Intel Xeon).", "optB88-vdW single point on a slab in our DFT code, with a search for lower electronic states, 2 runs (96 to 101 atoms): 127 to 300 s each on 16 vCPUs (Intel Xeon).", "RPBE single point on a slab in our DFT code, with a search for lower electronic states, 2 runs (96 to 101 atoms): 95 to 103 s each on 16 vCPUs (AMD EPYC, Intel Xeon).", "searches for saddles and their ends with a learned potential, and not DFT (101 atoms): 70 s on one shared H100.", "rev-vdW-DF2 force constants of an adsorbate by finite differences in our DFT code (101 atoms): 1,104 s on 16 vCPUs (AMD EPYC)."]}